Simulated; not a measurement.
{"step": "CH3CH(CH3)NCHCH3* → CH3CH(CH3)NCCH3* + H*", "face": "η₂-CuAl(001)", "about": "Part of a network of reactions for the thermal atomic layer deposition of CuAl on itself. The slab was cut from the crystal at rev-vdW-DF2's lattice (a = 12.064, b = 4.085, c = 6.914 Å), and is 11.3 Å thick, with its lowest 70% of atoms held and Al and Cu outermost. That cell is monoclinic, with β = 124.9°. In rev-vdW-DF2 it had the lowest surface energy of 43 endings of 6 low-index faces that aren't polar, each in its smallest cell, at chemical potentials midway between those of the film's equilibria with its two neighbouring solids. In rev-vdW-DF2's tests of this slab with Cl, CO and an adatom, a finer k-mesh than the energies' moved an energy of adsorption by up to 0.02 eV (1.6%), a wider cell (where the site was the same) by 0.01 eV (1.1%), and more held layers by 0.05 eV (3.6%), where the percentages are of those energies' mean size. The film is taken to be this form of the crystal, though it may grow in another, or be amorphous.", "method": "Plane-wave PAW DFT in our DFT code. rev-vdW-DF2 made the structures and vibrations, from starts that learned potentials proposed, and r²SCAN+rVV10, optB88-vdW and RPBE are single points on those structures. optB88-vdW is close kin to rev-vdW-DF2, so their agreement shows little, and RPBE has no dispersion, so it binds large fragments too weakly. A star marks what is adsorbed. Each fragment is alone in its cell on a clean face, where a film that grows is crowded and rough. Energies are electronic, with no zero-point energy unless they say so. The slab is Al60Cu55, with its lowest 80 atoms held, in a cell of 1.23 nm² by 30 Å, with a dipole correction. Its k-mesh is 2×2 shifted for structures and 3×3 shifted for energies, which are extrapolated from a Gaussian smearing of 0.2 eV. Each energy had a search for lower electronic states. rev-vdW-DF2's also tested for a magnet, and the other methods have spin only where it found one. Wavenumbers are with the slab held still, so by the reduced mass the stretch of a bond to one of its atoms is too low, by up to about half where that atom is much the lighter. Reactants and products are each at their lowest found, and apart, from runs that aren't among those timed here. Free molecules and solids were relaxed in rev-vdW-DF2 too, in cells and meshes of their own, and each method has one cutoff for them and the slab. Atoms count as bonded within 1.22 times the sum of their covalent radii plus 0.1 Å, and hollows of different stacking aren't told apart.", "search": "The learned potential PET-MAD began 18 scans and 40 guesses with the bonds half made, and refined the lowest, which it also tried at 24 other places. Another learned potential climbed from 32 copies of the lowest tops. DFT tried 3 of the lowest paths, and a lower one may exist. Moves between sites and conformers are taken to be faster than the step. One calculator jumped between all these structures, which is the likely cause of any warning on its trajectory's energy.", "known_errors": ["Against 15 barriers of small molecules on Ru, Rh, Ir and NiAl, derived from measurements (three are those of functionals that match molecular beams, one of them RPBE), the mean absolute error was 0.41 eV (46% of the mean size) in rev-vdW-DF2, 0.50 (55%) in r²SCAN+rVV10, 0.35 (39%) in optB88-vdW and 0.16 (18%) in RPBE. On average rev-vdW-DF2 put the 7 from the gas 0.56 eV (77%) too low, the 5 splittings on the surface 0.29 eV (31%) too low and the 3 recombinations 0.28 eV (22%) too high. In rev-vdW-DF2, 29 differences between them of over 0.2 eV (0.87 on average) were 58% off, and 86% had the right sign. So rev-vdW-DF2 missed our pass mark (0.2 eV and 25%, with differences under 50% off and 85% right in sign). RPBE met it. Trends between faces are barely tested. No measured case had a halogen, a precursor or a large ligand, or was on Mo or a silicide.", "A random 162 steps were searched again on PET-MAD alone, about three times as hard and from another seed. In rev-vdW-DF2 its top was over 0.1 eV lower (about 14% of a typical barrier) in 24, and that much higher in 11. Only 10 of the lower ones were converged saddles that lead to the products, and those were at most 0.5 eV lower.", "As a test of the program alone, VASP made r²SCAN+rVV10 single points on the same structures for 1099 steps of smaller fragments without spin. Its barriers differed from our DFT code's by a mean 0.004 eV (0.6% of their mean size), and by at most 0.03."], "outcome": "The top is a saddle that was converged on DFT's forces, with a negative curvature along its mode. DFT relaxations from its two sides gave the structures before and after it. Those could stop at 0.05 eV/Å, so either may be a shelf and no true minimum.", "top_above_the_reactants_eV": {"rev-vdW-DF2": 0.44, "r²SCAN+rVV10": 0.41, "optB88-vdW": 0.44, "RPBE": 0.36, "range": "0.08 eV, 19% of their mean size (0.03 eV without RPBE)"}, "top_above_the_free_molecule_eV": {"rev-vdW-DF2": -1.31, "r²SCAN+rVV10": -1.32, "optB88-vdW": -1.49, "RPBE": -0.11, "range": "1.38 eV, 130% of their mean size (0.18 eV without RPBE)", "signs": "agree"}, "reaction_energy_eV": {"rev-vdW-DF2": 0.11, "r²SCAN+rVV10": 0.06, "optB88-vdW": 0.07, "RPBE": -0.07, "range": "0.18 eV, of values near zero (0.05 eV without RPBE)", "signs": "differ, but only by RPBE's"}, "rates": {"about": "By transition-state theory, at kT/h over the highest in free energy of the top and the two sides, with no tunnelling, diffusion or count of equivalent paths. Where two fragments meet, a constant is per site, and is to be multiplied by both coverages. The adsorbate's atoms vibrate harmonically on a rigid slab, with imaginary modes and those under 50 cm⁻¹ raised to that, which understates the entropy of what is loosely bound.", "°C": [200, 300, 400], "forward": {"rev-vdW-DF2_zero_point_change_to_the_top_eV": -0.15, "rev-vdW-DF2_prefactor_over_the_top_at_300_°C_per_s": "1.2e+13", "log10_rate_constant_per_s": {"rev-vdW-DF2": [10.0, 10.6, 11.0], "r²SCAN+rVV10": [10.2, 10.8, 11.2], "optB88-vdW": [10.0, 10.6, 11.0], "RPBE": [10.8, 11.3, 11.6], "range": [0.8, 0.7, 0.6], "range_without_RPBE": [0.2, 0.2, 0.2]}}, "backward": {"rev-vdW-DF2_zero_point_change_to_the_top_eV": -0.03, "rev-vdW-DF2_prefactor_over_the_top_at_300_°C_per_s": "1.7e+12", "log10_rate_constant_per_s": {"rev-vdW-DF2": [9.1, 9.6, 10.0], "r²SCAN+rVV10": [8.7, 9.3, 9.8], "optB88-vdW": [8.6, 9.2, 9.7], "RPBE": [7.9, 8.6, 9.2], "range": [1.2, 1.0, 0.8], "range_without_RPBE": [0.5, 0.4, 0.3]}}, "from_the_gas": {"about": "Of an ideal gas that is trapped at every collision, and then either leaves or takes this step, on 15 sites a nm².", "collisions_per_site_and_s_at_10_Pa": [8800.0, 8000.0, 7300.0], "log10_chance_per_collision": {"rev-vdW-DF2": [0.0, 0.0, 0.0], "r²SCAN+rVV10": [0.0, 0.0, 0.0], "optB88-vdW": [0.0, 0.0, 0.0], "RPBE": [-3.7, -4.0, -4.2], "range": [3.7, 4.0, 4.2], "range_without_RPBE": [0.0, 0.0, 0.0]}}}, "in_rev-vdW-DF2": {"apart": {"CH3CH(CH3)NCHCH3*": "C to 1 Al; N to 2 Al", "CH3CH(CH3)NCCH3*": "C to 1 Al; N to 1 Al", "H*": "H to 1 Al"}, "along_the_path": {"before": {"eV_against_the_top_on_the_structures_mesh": -0.23, "parting_C5–H6_Å": 1.13, "bonded": "C to 1 Al; N to 1 Al"}, "top": {"eV_against_the_top_on_the_structures_mesh": 0.0, "parting_C5–H6_Å": 1.59, "bonded": "C to 1 Al; H to 1 Al; N to 1 Al"}, "after": {"eV_against_the_top_on_the_structures_mesh": -0.35, "parting_C5–H6_Å": 2.86, "bonded": "C to 1 Al; H to 1 Al; N to 1 Al"}}, "at_the_top": {"bonds_to_the_slab_Å": {"C5–Al(s)": [2.06], "H6–Al(s)": [1.75], "N7–Al(s)": [1.95]}, "own_bonds_Å": {"C1–C5": 1.52, "C5–N7": 1.35, "N7–C8": 1.49, "C8–C10": 1.53, "C8–C14": 1.52}, "bader_charge_e": -1.53, "bader_charges_e": {"C1": 0.02, "C5": -0.05, "N7": -1.34, "C8": 0.33, "C10": 0.01, "C14": 0.01}, "work_function_eV": {"clean": 4.09, "with_it": 3.72}, "largest_move_of_a_slab_atom_Å": 0.45, "wavenumbers_cm-1": "702i 50 84 110 142 167 185 221 235 248 287 304 379 406 453 542 629 816 842 888 900 928 941 982 1065 1110 1130 1164 1199 1298 1324 1339 1346 1363 1375 1418 1424 1427 1438 1442 1447 2912 2915 2929 2940 2977 2983 2995 3000 3005 3010", "structure_Å": "C1 0.00 0.00 3.12; H2 -0.59 -0.48 3.91; H3 -0.48 0.96 2.86; H4 1.00 0.23 3.52; C5 0.16 -0.84 1.86; H6 -1.40 -0.87 1.51; N7 0.64 -2.10 1.94; C8 0.63 -2.80 3.25; H9 0.86 -2.06 4.03; C10 -0.76 -3.40 3.54; H11 -1.55 -2.63 3.45; H12 -0.99 -4.19 2.81; H13 -0.79 -3.83 4.55; C14 1.72 -3.86 3.30; H15 2.71 -3.43 3.08; H16 1.54 -4.67 2.58; H17 1.76 -4.32 4.31; Al(s) 0.58 0.21 0.14; Al(s) -2.52 -1.20 0.21; Al(s) 0.84 -3.09 0.27"}}, "notes": ["No barrier was sought between the gas and its adsorbed state."], "run_times": ["a search for a fragment's poses with the learned potential PET-MAD (132 atoms): 789 s on 16 vCPUs (Intel Xeon).", "a search for a step's saddles with the learned potential PET-MAD (132 atoms): 1,420 s on 16 vCPUs (AMD EPYC).", "rev-vdW-DF2 search for a saddle and its ends in our DFT code, with the learned potential PET-MAD choosing the steps (132 atoms): 3,116 s on 16 vCPUs (Intel Xeon).", "rev-vdW-DF2 relaxation of a slab in our DFT code (115 atoms): 109 s on 16 vCPUs (Intel Xeon).", "rev-vdW-DF2 single point on a slab in our DFT code, with a search for lower electronic states, 3 runs (115 to 132 atoms): 36 to 623 s each on 16 vCPUs (AMD EPYC).", "r²SCAN+rVV10 single point on a slab in our DFT code, with a search for lower electronic states, 2 runs (115 to 132 atoms): 228 to 338 s each on 16 vCPUs (AMD EPYC).", "optB88-vdW single point on a slab in our DFT code, with a search for lower electronic states, 2 runs (115 to 132 atoms): 87 to 135 s each on 16 vCPUs (AMD EPYC, Intel Xeon).", "RPBE single point on a slab in our DFT code, with a search for lower electronic states, 2 runs (115 to 132 atoms): 85 to 155 s each on 16 vCPUs (AMD EPYC, Intel Xeon).", "searches for saddles and their ends with a learned potential, and not DFT (132 atoms): 23 s on one shared H100.", "rev-vdW-DF2 force constants of an adsorbate by finite differences in our DFT code, 3 runs (132 atoms): 1,014 to 2,699 s each on 16 vCPUs (AMD EPYC, Intel Xeon)."]}